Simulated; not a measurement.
{"material": "amorphous SiO₂/largely crystalline HfO₂ with an oxide layer of 75% Dy and 25% Zr", "family": "dipole layers between amorphous silica and largely crystalline hafnia", "design": {"dopant": "Dy", "codopant": "Zr", "share": 25}, "added_cations_1e14_per_cm2": {"Dy": 5.44, "Zr": 1.81}, "method": "Learned potentials made this structure. NEP89 quenched the two films, and PET-MAD relaxed them, and then, with every mass set to 25 u, melted the middle of the stack at 5000 K, held it at 3200 K for 4.5 ps, cooled it to 1400 K in 9 ps and then to 100 K, and relaxed it. r²SCAN in our DFT code at 500 eV (PAW, Γ point, dipole correction) then relaxed it for up to 12 steps, towards 0.12 eV/Å. Atoms tagged 0 stayed where the potentials put them, and those tagged 2 moved as one body. The undoped stacks' and crystalline oxides' values were calculated beforehand in our DFT code, with the same PAW files. A threshold shift is the vacuum step of a blank, which is the same stack with a layer of HfO₂, less this stack's. The learned potential is poor for open 4f shells, so it melted Y in place of Dy, and only the DFT relaxation tells the two apart. There Dy is trivalent, with its 4f electrons held in the core, so their levels are left out of the gap.", "check_against_measurements": "This method missed its check: for six elements, differences between mean shifts were 0.32 V off, where 0.25 was allowed and predicting no change gives 0.44. That supports a large change's direction, and not its size. The other quantities are unchecked. Measured with Dy alone, in other stacks: about −0.25 V from a 1 nm cap, of which an unknown share reached the interface (Van Elshocht et al., Journal of Vacuum Science and Technology B 27, 209, 2009). No measured shift was compared for Zr.", "limits": "There is no silicon channel, gate metal or fixed charge, and the layer was put at the interface by hand. The potentials have no explicit long-range electrostatics. PET-MAD's energies favour large dipoles more than r²SCAN's do, so it probably exaggerates differences between layers. The slab's free faces can set its gap. The melt's height is fixed by an assumed volume for each oxide, which the added thickness mostly repeats.", "note": "This is one small glass. Its step scatters from glass to glass by 0.6 to 1.2 V, depending on the layer, so only the mean of many is a prediction. A state's shares are as our DFT code divides it among the atoms, and another division would give other shares.", "caution": "Some of these results are doubtful; see the notes after them.", "zero_of_the_shifts": "The blank only adds HfO₂ to HfO₂, which should shift nothing, yet its vacuum step lies 0.26 ± 0.05 V from that of the stack with no layer, for an unknown cause. So the zero of these shifts is unsure by about that much, and those from the blank were mostly more negative than the measured ones.", "threshold_shift_of_all_cells_V": {"mean": -0.361, "standard_error": 0.074, "cells": 127, "mean_from_the_stack_with_no_layer": -0.1}, "r2SCAN": {"vacuum_step_hafnia_less_silica_eV": -1.367, "slab_gap_eV": 4.271, "highest_filled_state_shares": {"Si": 0.0, "O": 0.95, "Hf": 0.03, "Dy": 0.01, "Zr": 0.0}, "lowest_empty_state_shares": {"Si": 0.0, "O": 0.39, "Hf": 0.61, "Dy": 0.0, "Zr": 0.0}, "threshold_shift_V": -0.029, "largest_force_left_eV_per_angstrom": 0.056, "dopants": {"Dy": {"effective_coordination_number": 5.19, "oxygen_bond_angstrom": 2.246, "share_of_its_oxygens_on_Si": 0.31, "share_of_its_oxygens_on_Hf": 0.62}, "Zr": {"effective_coordination_number": 4.4, "oxygen_bond_angstrom": 2.026, "share_of_its_oxygens_on_Si": 0.33, "share_of_its_oxygens_on_Hf": 0.56}}, "Si_O_Si_bridges": 44, "oxygens_on_one_Si": 9, "O_O_bonds": 0}, "structure_from_the_learned_potentials": {"cell_angstrom": [10.5, 10.5, 29.0], "elements": "Si O O Si O O O O O O O O O O Si O O O O Si O Si O Si O O O Si O O Si O Si Si O O O O O Si O O Si Si Si Si Si O O O O O O Si Si O O O Si Si Si Si O O O O O O Si Si O O O O Hf O O Hf Hf O O Hf O O O O O Hf Hf O O Hf Hf O O Hf O O O O O Hf O O O Hf Hf Hf O O Hf O O O Hf O O O O O O O O Hf O Hf Hf Hf Hf O O O O O O O O Hf Hf Hf Hf O O O O Dy Zr O Zr Dy O O O O Dy O Dy Dy O O O O O O Dy", "tags": "100111110011010010000000101011011001100100010100000110010011110011111001221221222221111112221121211121212221121212221122112211212111221212221111111111111111111111111", "positions_angstrom": [[6.271, 5.413, 9.749], [6.033, 1.217, 6.354], [3.886, 8.082, 8.67], [1.115, 1.226, 10.803], [1.717, 8.202, 12.702], [0.359, 6.287, 11.93], [8.947, 7.67, 11.37], [6.677, 3.873, 10.196], [4.447, 2.524, 8.08], [1.002, 2.716, 5.317], [1.74, 0.107, 11.805], [7.577, 6.355, 9.777], [8.086, 0.843, 8.039], [1.649, 7.768, 9.951], [3.244, 1.565, 8.61], [6.092, 9.52, 7.886], [10.45, 0.635, 9.751], [9.304, 9.105, 8.088], [6.905, 5.936, 6.082], [1.547, 9.244, 5.921], [5.449, 5.414, 8.333], [9.769, 4.477, 8.549], [0.288, 3.91, 7.449], [2.596, 6.413, 6.044], [5.694, 0.762, 12.469], [10.462, 9.365, 5.641], [8.184, 9.947, 10.328], [6.982, 0.121, 7.056], [4.966, 6.881, 13.476], [0.624, 2.4, 11.833], [2.14, 1.703, 5.932], [8.645, 4.906, 11.558], [4.458, 5.914, 12.292], [4.805, 9.402, 8.857], [7.857, 9.764, 5.988], [9.127, 3.282, 9.426], [2.999, 6.206, 11.659], [8.753, 5.523, 7.859], [1.642, 5.239, 5.446], [2.426, 9.65, 12.899], [5.622, 3.816, 6.181], [9.032, 7.354, 6.025], [8.516, 5.862, 6.295], [0.503, 2.701, 13.451], [4.952, 2.414, 6.53], [8.253, 9.097, 11.716], [9.152, 8.893, 6.453], [4.192, 6.049, 6.024], [2.104, 0.169, 5.38], [2.278, 7.878, 5.339], [9.487, 4.816, 5.434], [2.456, 1.796, 10.015], [9.955, 10.358, 16.302], [5.515, 5.344, 6.697], [2.284, 7.912, 8.421], [5.236, 9.621, 10.368], [2.138, 6.531, 7.599], [2.01, 1.713, 7.568], [9.073, 10.438, 9.07], [1.674, 7.101, 11.465], [8.211, 3.526, 10.758], [9.017, 6.223, 10.634], [3.814, 0.082, 8.448], [1.738, 9.137, 7.524], [10.219, 5.627, 9.653], [8.999, 9.828, 12.9], [5.372, 5.915, 10.979], [3.996, 9.366, 12.632], [5.404, 9.792, 11.957], [0.465, 4.179, 5.859], [3.65, 2.209, 5.582], [6.689, 8.78, 12.28], [7.24, 10.055, 23.617], [1.992, 3.044, 23.634], [7.292, 8.395, 19.485], [1.992, 10.049, 23.622], [4.436, 6.541, 23.683], [2.085, 8.288, 19.576], [5.865, 3.044, 22.143], [9.68, 3.048, 23.68], [7.24, 3.052, 23.61], [0.62, 10.05, 22.15], [9.681, 6.551, 23.674], [1.312, 4.75, 18.065], [0.07, 7.027, 15.557], [1.792, 5.753, 14.203], [3.293, 10.015, 19.638], [4.732, 2.983, 17.893], [7.287, 4.625, 19.479], [1.992, 6.551, 23.633], [4.436, 3.039, 23.678], [0.622, 3.051, 22.159], [2.575, 4.965, 19.551], [9.559, 4.237, 16.686], [10.005, 4.799, 21.865], [4.601, 10.039, 18.15], [2.028, 8.297, 21.671], [0.743, 10.059, 19.917], [4.158, 3.29, 16.04], [0.598, 1.512, 17.972], [7.277, 8.299, 21.665], [10.273, 5.929, 13.835], [10.003, 8.3, 21.859], [3.488, 6.934, 19.303], [2.031, 4.802, 21.677], [8.535, 8.3, 23.247], [3.284, 1.292, 23.256], [7.129, 1.298, 19.568], [9.128, 5.154, 19.099], [7.278, 4.807, 21.661], [2.086, 1.332, 19.438], [4.435, 10.042, 23.681], [5.955, 8.436, 18.044], [9.681, 10.05, 23.673], [8.531, 1.299, 23.244], [7.275, 1.3, 21.659], [8.517, 2.678, 19.259], [8.934, 8.027, 18.37], [10.004, 1.302, 21.86], [4.748, 1.292, 21.859], [2.211, 9.937, 14.492], [5.993, 10.025, 20.03], [4.754, 4.796, 21.868], [3.284, 8.291, 23.256], [6.017, 3.029, 20.049], [4.737, 6.759, 17.508], [8.532, 4.799, 23.248], [10.038, 9.779, 18.168], [5.866, 10.045, 22.148], [0.86, 3.026, 20.084], [3.226, 1.069, 17.578], [0.997, 6.581, 20.014], [2.028, 1.304, 21.671], [4.752, 8.293, 21.865], [3.316, 2.945, 19.438], [7.242, 6.55, 23.627], [5.872, 1.187, 17.964], [0.622, 6.55, 22.156], [5.871, 6.546, 22.153], [3.287, 4.792, 23.261], [10.186, 3.398, 18.422], [6.5, 6.499, 19.844], [4.321, 4.925, 18.4], [7.091, 9.189, 15.138], [8.047, 2.355, 11.79], [1.418, 1.056, 15.824], [3.24, 4.491, 14.745], [8.217, 6.121, 14.257], [6.697, 7.443, 14.507], [2.134, 7.74, 15.448], [10.109, 3.997, 13.764], [3.692, 8.586, 17.017], [7.258, 2.49, 14.673], [1.954, 2.864, 14.282], [7.651, 4.348, 15.752], [6.249, 6.339, 16.15], [8.445, 0.383, 14.662], [10.295, 6.417, 17.686], [8.421, 10.294, 19.245], [4.487, 4.408, 13.049], [6.613, 3.985, 17.669], [3.473, 6.109, 16.077], [10.396, 1.467, 14.286], [1.062, 8.371, 17.805], [6.219, 2.707, 12.823]]}, "structure_after_r2SCAN": {"cell_angstrom": [10.5, 10.5, 29.0], "elements": "Si O O Si O O O O O O O O O O Si O O O O Si O Si O Si O O O Si O O Si O Si Si O O O O O Si O O Si Si Si Si Si O O O O O O Si Si O O O Si Si Si Si O O O O O O Si Si O O O O Hf O O Hf Hf O O Hf O O O O O Hf Hf O O Hf Hf O O Hf O O O O O Hf O O O Hf Hf Hf O O Hf O O O Hf O O O O O O O O Hf O Hf Hf Hf Hf O O O O O O O O Hf Hf Hf Hf O O O O Dy Zr O Zr Dy O O O O Dy O Dy Dy O O O O O O Dy", "tags": "100111110011010010000000101011011001100100010100000110010011110011111001221221222221111112221121211121212221121212221122112211212111221212221111111111111111111111111", "positions_angstrom": [[6.27, 5.401, 9.751], [6.033, 1.217, 6.354], [3.886, 8.082, 8.67], [1.087, 1.148, 10.746], [1.764, 8.022, 12.604], [0.225, 6.26, 11.784], [8.983, 7.691, 11.2], [6.633, 3.859, 10.244], [4.447, 2.524, 8.08], [1.002, 2.716, 5.317], [1.666, -0.012, 11.74], [7.614, 6.266, 9.806], [8.086, 0.843, 8.039], [1.594, 7.779, 9.908], [3.244, 1.565, 8.61], [6.092, 9.52, 7.886], [10.44, 0.583, 9.692], [9.304, 9.105, 8.088], [6.905, 5.936, 6.082], [1.547, 9.244, 5.921], [5.449, 5.414, 8.333], [9.769, 4.477, 8.549], [0.288, 3.91, 7.449], [2.596, 6.413, 6.044], [5.926, 0.5, 12.608], [10.462, 9.365, 5.641], [8.119, 9.958, 10.3], [6.982, 0.121, 7.056], [4.657, 6.781, 13.349], [0.524, 2.313, 11.732], [2.14, 1.703, 5.932], [8.705, 4.856, 11.532], [4.292, 5.779, 12.142], [4.805, 9.402, 8.857], [7.857, 9.764, 5.988], [9.085, 3.286, 9.394], [2.855, 5.977, 11.415], [8.753, 5.523, 7.859], [1.642, 5.239, 5.446], [2.377, 9.512, 12.799], [5.622, 3.816, 6.181], [9.032, 7.354, 6.025], [8.516, 5.862, 6.295], [0.266, 2.53, 13.34], [4.952, 2.414, 6.53], [8.181, 9.008, 11.621], [9.152, 8.893, 6.453], [4.192, 6.049, 6.024], [2.104, 0.169, 5.38], [2.278, 7.878, 5.339], [9.487, 4.816, 5.434], [2.459, 1.748, 10.028], [9.667, 10.128, 16.039], [5.515, 5.344, 6.697], [2.284, 7.912, 8.421], [5.236, 9.689, 10.354], [2.138, 6.531, 7.599], [2.01, 1.713, 7.568], [9.044, 10.422, 9.057], [1.606, 6.984, 11.34], [8.191, 3.501, 10.74], [9.117, 6.187, 10.622], [3.814, 0.082, 8.448], [1.738, 9.137, 7.524], [10.287, 5.604, 9.595], [8.859, 9.676, 12.867], [5.318, 5.935, 10.928], [3.962, 9.351, 12.558], [5.416, 9.656, 11.941], [0.465, 4.179, 5.859], [3.65, 2.209, 5.582], [6.623, 8.528, 12.125], [7.037, 9.718, 23.24], [1.789, 2.707, 23.258], [7.105, 8.068, 19.12], [1.789, 9.711, 23.246], [4.232, 6.204, 23.307], [1.952, 7.972, 19.185], [5.662, 2.707, 21.766], [9.476, 2.711, 23.304], [7.036, 2.714, 23.234], [0.416, 9.712, 21.774], [9.478, 6.214, 23.298], [1.169, 4.391, 17.702], [-0.119, 6.771, 15.325], [1.605, 5.529, 13.934], [3.116, 9.711, 19.333], [4.565, 2.656, 17.562], [7.112, 4.289, 19.127], [1.789, 6.214, 23.256], [4.233, 2.702, 23.302], [0.418, 2.713, 21.783], [2.391, 4.606, 19.215], [9.375, 4.033, 16.413], [9.802, 4.462, 21.488], [4.43, 9.741, 17.842], [1.825, 7.959, 21.294], [0.559, 9.718, 19.566], [3.999, 3.004, 15.722], [0.414, 1.2, 17.666], [7.073, 7.961, 21.289], [10.058, 5.73, 13.642], [9.8, 7.963, 21.482], [3.325, 6.561, 19.079], [1.828, 4.464, 21.301], [8.331, 7.962, 22.871], [3.081, 0.954, 22.879], [6.957, 0.962, 19.2], [8.964, 4.809, 18.838], [7.075, 4.469, 21.285], [1.91, 1.008, 19.102], [4.232, 9.704, 23.304], [5.781, 8.141, 17.686], [9.478, 9.712, 23.297], [8.328, 0.962, 22.868], [7.072, 0.962, 21.282], [8.326, 2.329, 18.849], [8.732, 7.684, 18.022], [9.801, 0.965, 21.484], [4.545, 0.955, 21.482], [2.105, 9.728, 14.383], [5.78, 9.709, 19.655], [4.55, 4.458, 21.491], [3.081, 7.954, 22.88], [5.832, 2.683, 19.675], [4.568, 6.431, 17.289], [8.328, 4.462, 22.871], [9.83, 9.436, 17.843], [5.663, 9.708, 21.772], [0.681, 2.726, 19.726], [3.057, 0.763, 17.272], [0.798, 6.277, 19.612], [1.825, 0.966, 21.294], [4.549, 7.956, 21.489], [3.147, 2.605, 19.121], [7.038, 6.213, 23.25], [5.73, 0.871, 17.583], [0.419, 6.212, 21.779], [5.668, 6.208, 21.776], [3.084, 4.455, 22.884], [10.003, 3.08, 18.075], [6.281, 6.163, 19.426], [4.141, 4.577, 18.092], [6.782, 9.031, 14.972], [8.003, 2.294, 11.721], [1.185, 0.812, 15.579], [3.039, 4.272, 14.534], [8.009, 6.007, 14.016], [6.474, 7.292, 14.294], [1.949, 7.485, 15.224], [9.863, 3.806, 13.67], [3.435, 8.231, 16.89], [7.046, 2.393, 14.449], [1.708, 2.655, 14.176], [7.473, 4.22, 15.469], [6.031, 6.084, 15.866], [8.109, 0.271, 14.495], [10.147, 6.083, 17.448], [8.232, 9.934, 18.952], [4.349, 4.265, 12.853], [6.429, 3.704, 17.328], [3.25, 5.825, 15.873], [10.134, 1.272, 14.097], [0.871, 8.074, 17.443], [6.075, 2.564, 12.604]]}, "notes_on_the_results": {"known_limit": "Where our DFT code holds a lanthanide's 4f shell in the core, it uses pslibrary's PAW files with an added f projector. That projector was set by agreement with VASP, so a repeat in VASP isn't wholly independent. "}, "run_times": ["melt and quench of 2 cells with the learned potential PET-MAD, 64 runs (165 atoms): 3,005 to 5,240 s each on 4 vCPUs (AMD EPYC).", "r²SCAN relaxation in our DFT code, 128 runs (165 atoms): 149 to 958 s each on 16 vCPUs (AMD EPYC, Intel Xeon).", "HSE06 single point in our DFT code, 4 runs (165 atoms): 611 to 1,019 s each on 16 vCPUs (AMD EPYC, Intel Xeon)."]}